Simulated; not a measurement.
{"formula": "Na3WO4Cl", "space_group": "P4/nmm", "property": "the gap in a hybrid whose share of exact exchange follows the crystal's screening", "method": {"name": "a dielectric-dependent hybrid, starting from the crystal as relaxed in r²SCAN", "program": "dft", "run_in": "DD-r²SCANH with spin–orbit coupling", "in_general": "DD-r²SCANH is r²SCAN with a share 1/ε∞ of exact exchange at every range. Elements beyond Ni bring spin–orbit coupling, except beside some lanthanides. Zero-point motion, narrowing wide gaps by up to 1 eV, is omitted. Allowing for both, over 39 solids (Riemelmoser et al., 2026, Nat. Commun. 17, 8323) its mean error was 0.1 eV for gaps under 4.5 eV and 0.4 above. HSE06 rivals it only below 2 eV. The DFT code gives the permittivity and the levels, and our own scripts find the band edges among them.", "caveats": ["This hybrid has no fitted number, but its authors chose r²SCAN as its base by agreement with measured band gaps, and this crystal may have been among those compared."]}, "notes": ["The DFT code calculated the crystal as relaxed in r²SCAN, with no atom moved, in the dielectric-dependent hybrid DD-r²SCANH, which here is r²SCAN with 39.4% exact exchange at every range."], "structure": {"origin_choice": 2, "cell": {"a": 7.466, "c": 5.31}, "sites": [["Na", "2c", 0.25, 0.25, 0.3536], ["Na", "4d", 0, 0, 0], ["W", "2b", 0.75, 0.25, 0.5], ["O", "8i", 0.25, 0.5593, 0.298], ["Cl", "2c", 0.25, 0.25, 0.8386]], "relaxed_in": "r²SCAN", "starting_structure": "a measured one from the Crystallography Open Database"}, "values": {"band_gap_by_DD-r²SCANH_in_eV": 8.51, "excess_of_the_least_direct_gap_over_the_band_gap_by_DD-r²SCANH_in_eV": 0.1, "electronic_permittivity_by_r²SCAN": 2.54}, "notes_on_the_results": {"notes": ["That share is the inverse of the electronic permittivity, which by perturbation theory in r²SCAN is 2.54, the mean of the principal values 2.53, 2.53 and 2.54.", "Band gap in DD-r²SCANH, with spin–orbit coupling: 8.51 eV, indirect, from Z to Γ. The least direct gap is 8.60 eV, at Γ. Without the coupling the band gap is 8.54 eV."]}, "run_times": {"this_calculation": ["r²SCAN DFPT permittivity and Born charges with their ground state (18 atoms, 45 k-points, further k-points of its own for the field's response): 20 s on 16 vCPUs (Intel Xeon).", "r²SCAN-based global hybrid single point with band energies (18 atoms, 16 k-points, bands at 1 k-point): 47 s on 16 vCPUs (Intel Xeon).", "r²SCAN+SOC single point with band energies (18 atoms, 24 k-points, with a search for the band edges over many further k-points): 13 s on 16 vCPUs (Intel Xeon).", "r²SCAN-based global hybrid+SOC single point (18 atoms, 16 k-points): 3.9 min on 16 vCPUs (Intel Xeon).", "Together these used 84 vCPU-minutes."]}}